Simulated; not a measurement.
{"formula": "C14H8Br6", "space_group": "P-1", "property": "effective masses", "method": {"name": "r²SCAN+rVV10 without spin–orbit coupling or phonons, as the bare bands' conductivity masses, averaged over each edge's carriers at 300 K", "program": "The DFT code and BoltzTraP2 26.3.1"}, "notes": ["A carrier's mass is the harmonic mean over directions.", "The distance to the next band is the least at one k-point, among the states within 0.1 eV of the edge.", "A density-of-states mass gives the effective density of states at 300 K, and can lie under the conductivity mass where a band isn't parabolic.", "Coordinates of k are in the reciprocal axes of the conventional cell.", "The remaining notes are on the crystal's structure and ground state.", "In a crystal of molecules, the gap in r²SCAN+rVV10 was typically 35 to 45% narrower than by G₀W₀ in our tests."], "values": {"electron_mass_mₑ": 3.7, "electron_masses_by_direction_mₑ": {"at 25° from a": 2.0, "at 12° from [11−1]": 5.3, "at 19° from b": 8.8}, "electron_density_of_states_mass_mₑ": 3.1, "effective_density_of_conduction_states_at_300_K_per_cm3": 1.4e+20, "conduction_bottom_at": "zone-boundary point k = (0.5, 0.5, 0.5)", "distance_to_the_next_conduction_band_eV": 0.15, "hole_mass_mₑ": 7.3, "hole_masses_by_direction_mₑ": {"at 14° from [1−10]": 3.7, "at 15° from [110]": 11, "along c": 21}, "hole_density_of_states_mass_mₑ": 6.3, "effective_density_of_valence_states_at_300_K_per_cm3": 4e+20, "valence_top_at": "zone-boundary point k = (0.5, 0, 0)", "distance_to_the_next_valence_band_eV": 0.11}, "structure": {"cell": {"a": 7.751, "b": 8.323, "c": 13.182, "alpha": 79.35, "beta": 81.62, "gamma": 73.45}, "sites": [["C", "2i", 0.0074, 0.2178, 0.4827], ["C", "2i", 0.0155, 0.8052, 0.4109], ["C", "2i", 0.0804, 0.6084, 0.6858], ["C", "2i", 0.0961, 0.6367, 0.5761], ["C", "2i", 0.1403, 0.6816, 0.3584], ["C", "2i", 0.1819, 0.4546, 0.8565], ["C", "2i", 0.1893, 0.4704, 0.7422], ["C", "2i", 0.2268, 0.5125, 0.5228], ["C", "2i", 0.2433, 0.5388, 0.4133], ["C", "2i", 0.3193, 0.3456, 0.6897], ["C", "2i", 0.3347, 0.3696, 0.5824], ["C", "2i", 0.3628, 0.3722, 0.8983], ["C", "2i", 0.4405, 0.1961, 0.7496], ["C", "2i", 0.4415, 0.201, 0.8646], ["H", "2i", 0.0648, 0.0821, 0.6329], ["H", "2i", 0.1059, 0.1236, 0.4427], ["H", "2i", 0.1198, 0.5748, 0.8842], ["H", "2i", 0.1548, 0.6984, 0.2743], ["H", "2i", 0.3394, 0.4442, 0.3725], ["H", "2i", 0.3525, 0.3628, 0.9824], ["H", "2i", 0.3612, 0.1206, 0.9109], ["H", "2i", 0.4237, 0.8285, 0.2905], ["Br", "2i", 0.0081, 0.3171, 0.9235], ["Br", "2i", 0.0987, 0.2319, 0.2423], ["Br", "2i", 0.3172, 0.9103, 0.0902], ["Br", "2i", 0.3758, 0.9789, 0.7465], ["Br", "2i", 0.4969, 0.7946, 0.4899], ["Br", "2i", 0.4878, 0.4671, 0.1532]], "relaxed_in": "r²SCAN+rVV10", "starting_structure": "a measured one from the Crystallography Open Database"}, "ground_state": {"method": "r²SCAN+rVV10", "program": "dft", "energy_above_hull_meV_per_atom": 163, "magnetic_order": "none"}, "notes_on_the_results": {"on_the_method": {"known_error": "We have no test on crystals of molecules or on bands as narrow as its electrons' and holes', whose masses depend strongly on the functional, and whose real carriers often hop as small polarons."}}, "run_times": {"this_property": ["r²SCAN+rVV10 single point with band energies, 6 runs (56 atoms, 18 k-points): from 15 s (bands at 1 k-point) to 3.1 min (bands at 320 k-points) on 16 vCPUs, summing to 7.8 min.", "BoltzTraP2, band interpolation and Boltzmann transport (56 atoms, 6 bands, 351 irreducible k-points): 5 s on 4 vCPUs (AMD EPYC).", "Together these used 2.1 vCPU-hours."]}}